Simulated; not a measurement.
{"formula": "Ti2Fe2Zn", "space_group": "Immm", "property": "magnetic ground state among collinear orders", "method": {"name": "r²SCAN", "program": "dft", "known_error": "On metals of V to Ni other than oxides and halides in our tests, it told rightly whether a magnet has a net moment or is an antiferromagnet in 82 of 96, made strong magnets' net moments 14% too large on average, and gave moments to 13 of 22 that have no magnetic order. Its competing phases and elements may have used any of our builds. Put on one zero, their energies agreed within 0.13 meV per atom in nine of ten, but about one magnetic run in fifty ended in another state."}, "notes": ["The moments are spins alone, and a site's is that within a sphere whose radius is about 0.4 of its atom's shortest bond.", "Moments that are too large can reverse the polarisation's sign, as they do in iron.", "r²SCAN puts the magnetic metals Cr, Fe and Co too low in energy beside many of their compounds, so one that has been made can seem unstable, most of all where that element is among its competing phases.", "In our tests r²SCAN made most magnetic metals' net moments too large, a few by over half. A weak moment can be several times too large, and even a large one may not be real."], "caution": "Some of these results are doubtful; see the notes after them.", "values": {"magnetic_order": "ferrimagnetic", "kind_of_order_is_decided_in_this_method": true, "net_moment_μB_per_formula_unit": 1.53, "magnetisation_T": 0.25, "site_moments_μB": {"Ti": -0.77, "Fe": 1.9}, "spin_polarisation_at_fermi_level_percent": -25, "list_of_orders": [{"order": "the ground state's order (spins opposed in none of the Fe–Fe pairs at 2.19 Å, all of the Fe–Ti pairs at 2.53 Å, all at 2.70 Å, none of the Fe–Fe pairs at 2.83 Å, none of the Ti–Ti pairs at 2.86 Å and none of the Fe–Fe pairs at 4.08 Å)", "energy_meV_per_magnetic_atom": 0}, {"order": "spins opposed in none of the Fe–Fe pairs at 2.19 Å, none at 2.83 Å and all at 4.08 Å (0.1 μB on Ti)", "energy_meV_per_magnetic_atom": 24}, {"order": "spins opposed in none of the Fe–Fe pairs at 2.19 Å, all of the Fe–Ti pairs at 2.53 Å, half at 2.70 Å, none of the Fe–Fe pairs at 2.83 Å, all of the Ti–Ti pairs at 2.86 Å and half of the Fe–Fe pairs at 4.08 Å (0.6 μB on Ti)", "energy_meV_per_magnetic_atom": 33}, {"order": "spins opposed in all of the Fe–Fe pairs at 2.19 Å, all of the Fe–Ti pairs at 2.53 Å, half at 2.70 Å, none of the Fe–Fe pairs at 2.83 Å, all of the Ti–Ti pairs at 2.86 Å and half of the Fe–Fe pairs at 4.08 Å (0.5 μB on Ti)", "energy_meV_per_magnetic_atom": 128}]}, "structure": {"cell": {"a": 4.031, "b": 5.023, "c": 7.055}, "sites": [["Ti", "4i", 0, 0, 0.2972], ["Fe", "4g", 0, 0.2817, 0], ["Zn", "2b", 0, 0.5, 0.5]], "relaxed_in": "r²SCAN", "starting_structure": "a guess, made by putting other elements into a structure that a learned potential had relaxed, and scaling its cell"}, "ground_state": {"method": "r²SCAN", "program": "dft", "energy_above_hull_meV_per_atom": 243}, "notes_on_the_results": {"notes": ["By their coarse meshes of k-points, the list's energies can be several meV off.", "The polarisation is averaged over about 0.1 eV, and is negative since it favours the minority spin.", "This is the lowest state found from 24 collinear starts. The list's distances and energies, per Fe, are from rougher runs with fewer k-points, on the structure relaxed from parallel spins. Some spins of a parallel start turned over by themselves, so there is no relaxed parallel state to compare with. The list leaves out further states, from +69 up."]}}